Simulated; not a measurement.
{"formula": "Cs2S3", "space_group": "Cmc2_1", "property": "electric field gradients and quadrupole couplings", "method": {"name": "r²SCAN+rVV10", "program": "dft", "known_error": "In our tests on 74 crystals, 83 quadrupole couplings of various elements lay typically 10% from the measured ones, and within 25% four times in five, though small ones can be far off."}, "notes": ["The gradients are for atoms at rest. Vzz is the tensor's principal value of largest size. A coupling is the size of eQVzz/h, for the isotope's tabulated quadrupole moment Q (Stone, IAEA, INDC(NDS)-0833, 2021). A site's number counts its element's sites in the structure's order.", "The remaining notes are on the crystal's structure and ground state.", "The gap in r²SCAN+rVV10 is typically 20 to 30% too narrow, by our tests."], "values": {"sites": {"Cs1": {"Vzz_1e21_V_per_m2": 2.04, "asymmetry": 0.45, "isotope": "133Cs", "quadrupole_coupling_size_MHz": 0.169, "highest_NQR_line_MHz": 0.036}, "Cs2": {"Vzz_1e21_V_per_m2": -5.55, "asymmetry": 0.52, "isotope": "133Cs", "quadrupole_coupling_size_MHz": 0.46, "highest_NQR_line_MHz": 0.096}, "S1": {"Vzz_1e21_V_per_m2": -28.2, "asymmetry": 0.5, "Vzz_axis": "at 90° to its shortest bond (to S)", "isotope": "33S", "quadrupole_coupling_size_MHz": 47.2, "highest_NQR_line_MHz": 24.6}, "S2": {"Vzz_1e21_V_per_m2": 26.9, "asymmetry": 0.08, "Vzz_axis": "towards a neighbouring S", "isotope": "33S", "quadrupole_coupling_size_MHz": 45.1, "highest_NQR_line_MHz": 22.6}}}, "structure": {"cell": {"a": 7.619, "b": 11.006, "c": 7.957}, "sites": [["Cs", "4a", 0, 0.0704, 0], ["Cs", "4a", 0, 0.3983, 0.7738], ["S", "4a", 0, 0.2938, 0.3053], ["S", "8b", 0.2204, 0.3346, 0.1599]], "relaxed_in": "r²SCAN+rVV10", "starting_structure": "a measured one from the Crystallography Open Database"}, "ground_state": {"method": "r²SCAN+rVV10", "program": "dft", "energy_above_hull_meV_per_atom": 0, "magnetic_order": "none"}, "notes_on_the_results": {"notes": ["By Löwdin's projections, S1's p orbital along the axis of Vzz holds 1.80 electrons, and the two across it 1.14 each on average; S2's p orbital along the axis of Vzz holds 1.03 electrons, and the two across it 1.73 each on average. These counts move charge from anions to cations, so they compare only between sites with like neighbours, and to about 0.03 electron. In our tests such counts followed large changes of a gradient, but not always those of about 10%."]}, "run_times": {"this_property": ["r²SCAN+rVV10 single point with electric field gradients (10 atoms, 128 k-points): 18 s on 4 vCPUs (AMD EPYC).", "r²SCAN+rVV10 single point (10 atoms, 128 k-points): 31 s on 4 vCPUs (AMD EPYC).", "Together these used 3.3 vCPU-minutes."]}}